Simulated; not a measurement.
{"formula": "NbSeO5", "space_group": "P1", "property": "orbital make-up of the electronic states", "method": {"name": "r²SCAN+rVV10, with Löwdin's projections of the states", "program": "our DFT code", "known_error": "In our tests on 61 crystals, our DFT code and VASP agreed within 0.05 eV on a centre and 1 point on a share nine times in ten, but another choice of orbitals often changes a share by 10 to 60% of itself, and typically moves a centre by 0.1 eV, or by 0.3 for an early metal's d and 0.7 for a metal's p."}, "notes": ["Our DFT code projects the states on free atoms' orbitals, made orthogonal by Löwdin's method, and our own script averages over energy, so counts and shares are approximate.", "A shell's centre is the mean energy of the middle 80% of its filled states, over all its element's atoms, and its marks are the means around their 10% and 90% points. Its count includes its share of the bonds, so a formally empty shell has one too.", "What a shell has below the lowest energy that is counted, as in the 2s bands of N, O and F, is left out, so its count can be short.", "Energies are from the valence-band top, and states are counted down to −12 eV. A shell may have gaps between its marks, so its centre is a mean and needn't be a level. Weight in a distant band can pull a mark far out, and the centre too.", "The shares of the highest filled and the lowest empty state are means over any states that are degenerate with them. Those within 0.3 eV can differ, since a flatter band nearby can outweigh that state.", "The rest of the states lies in shells that aren't named, such as most elements' outer s, or in no orbital, as between the atoms. Most metals' empty p shells aren't projected on, so their neighbours' counts and shares take in part of that weight.", "These states are calculated without spin–orbit coupling, which would split Se 4p.", "The remaining notes are on the crystal's structure and ground state.", "In a wide-gap oxide of Ti, V, Nb, Ta, Mo or W, the gap in r²SCAN+rVV10 is typically 0 to 15% below the measured edge of absorption, by our tests."], "values": {"filled_shells": {"Nb 4d": {"electrons_per_atom": 2.6, "centre_eV": -3.36, "lower_mark_eV": -6.5, "upper_mark_eV": -1.3}, "Se 4p": {"electrons_per_atom": 1.7, "centre_eV": -5.55, "lower_mark_eV": -7.0, "upper_mark_eV": -2.0}, "O 2p": {"electrons_per_atom": 4.8, "centre_eV": -2.59, "lower_mark_eV": -6.2, "upper_mark_eV": -0.7}}, "shares_within_0.3_eV_of_the_valence_band_top_percent": {"O 2p": 89, "Nb 4d": 4, "Se 4p": 3, "the rest": 5}, "shares_within_0.3_eV_of_the_conduction_band_bottom_percent": {"Nb 4d": 62, "O 2p": 19, "Se 4p": 7, "the rest": 12}, "shares_of_the_highest_filled_state_percent": {"O 2p": 91, "Se 4p": 3, "Nb 4d": 2, "the rest": 5}, "shares_of_the_lowest_empty_state_percent": {"Nb 4d": 64, "O 2p": 15, "Se 4p": 10, "the rest": 10}}, "structure": {"cell": {"a": 5.156, "b": 5.6, "c": 7.374, "alpha": 72.08, "beta": 69.9, "gamma": 84.29}, "sites": [["Nb", "1a", 0, 0, 0], ["Nb", "1a", 0.05, 0.9428, 0.5009], ["Se", "1a", 0.4379, 0.5808, 0.204], ["Se", "1a", 0.6074, 0.3734, 0.7203], ["O", "1a", -0.0115, 0.8737, 0.7832], ["O", "1a", 0.2018, 0.6299, 0.4163], ["O", "1a", 0.3163, 0.7763, 0.018], ["O", "1a", 0.2765, 0.2961, 0.8083], ["O", "1a", 0.3558, 0.1004, 0.4144], ["O", "1a", 0.6402, 0.674, 0.6306], ["O", "1a", 0.7037, 0.7552, 0.1838], ["O", "1a", 0.721, 0.2718, 0.9185], ["O", "1a", 0.7626, 0.239, 0.5423], ["O", "1a", 0.9804, 0.0767, 0.23]], "relaxed_in": "r²SCAN+rVV10", "starting_structure": "a calculated one from the Alexandria database"}, "ground_state": {"method": "r²SCAN+rVV10", "program": "our DFT code", "energy_above_hull_meV_per_atom": 56, "magnetic_order": "none"}, "run_times": {"this_property": ["Our DFT code, r²SCAN+rVV10 single point with density of states (14 atoms, 100 k-points, 1,188-point k-mesh for the density of states): 87 s on 16 vCPUs (AMD EPYC)."]}}